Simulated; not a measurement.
{"formula": "Ti4CN3", "space_group": "P2/c", "property": "band gap", "method": {"name": "HSE06, without phonons or spin–orbit coupling", "program": "dft", "known_error": "In our tests HSE06 closed several narrow gaps, of up to 0.3 eV, and an optical one of 0.75 eV. A zero can also be false where the real crystal has a lower symmetry."}, "notes": ["The calculation keeps the crystal's symmetry, so it could miss a gap that needs orbitals or charges to order, or atoms to pair."], "structure": {"cell": {"a": 5.219, "b": 6.016, "c": 5.211, "beta": 109.49}, "sites": [["Ti", "4g", 0.244, 0.1228, 0.0018], ["Ti", "4g", 0.2511, 0.3716, 0.4928], ["C", "2e", 0, 0.1259, 0.25], ["N", "2e", 0, 0.623, 0.25], ["N", "2f", 0.5, 0.3764, 0.25], ["N", "2f", 0.5, 0.8731, 0.25]], "relaxed_in": "r²SCAN", "starting_structure": "a calculated one from the Alexandria database"}, "values": {"band_gap_eV": 0.0}, "ground_state": {"method": "r²SCAN", "program": "dft", "energy_above_hull_meV_per_atom": 0, "band_gap_eV": 0.0, "magnetic_order": "none"}, "run_times": {"this_property": ["HSE06 single point with band energies (16 atoms, 5×5×5 k-mesh, bands at 11 k-points): 3.0 min on 16 vCPUs (AMD EPYC).", "HSE06 single point (16 atoms, 5×5×5 k-mesh): 68 s on 16 vCPUs (AMD EPYC).", "Together these used 65 vCPU-minutes."]}}